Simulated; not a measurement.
{"formula": "Ca3NpN4", "space_group": "I4/mmm", "property": "refractive index and optical absorption", "method": {"name": "r²SCAN by independent particles, moved to HSE06's gap, without excitons, local fields, phonons or spin–orbit coupling", "program": "dft", "known_error": "We have no test on magnets, and in our tests on 54 other crystals with direct gaps over 1.2 eV, it missed the refractive index measured below the gap by 3% on average."}, "notes": ["In a magnet one shift for all transitions is crude, and those within an ion's own shell, which colour many such crystals, are missing. With Np, spin–orbit coupling could lower the edge by anything from almost nothing to about 1.2 eV, and no value from this spectrum is corrected for that. If p, d or f levels of Np form a band edge, spin–orbit coupling mixes them, which can brighten a weak or forbidden transition, though not one that parity forbids. r²SCAN misplaces the f levels of Np, so the transitions from or to them are unreliable.", "Spin–orbit coupling, which is left out, splits a partly filled f shell, and may change the gap and this spectrum markedly.", "The onsets share the error of HSE06's gap. We have no test on such magnets, and in our tests on four magnetic dioxides of actinides HSE06 missed the measured gap by 0.3 eV on average.", "The remaining notes are on the crystal's structure and ground state.", "A partly filled 5f shell has several states in r²SCAN, and a calculation can end in one that is up to 0.1 eV per atom above the lowest, with another gap and another ranking of the magnetic orders. An order of the 5f electrons can distort a crystal far more here than it really does: in our tests it strained a cubic one by 3.5%.", "The ground state's moments on neptunium are the spins alone, without the orbital moments that spin–orbit coupling brings. The real moments on neptunium, and their order, may be quite different, or they may vanish.", "r²SCAN puts the filled 5f levels of neptunium too high and the empty ones too low, so the real gap may be much wider than r²SCAN's.", "With spin–orbit coupling a gap in r²SCAN is usually too narrow, so it needn't be nearer the real one than the gap without.", "r²SCAN can choose the wrong magnetic order, or give one to a crystal that really has none."], "values": {"refractive_index_at_long_wavelengths": 2.51, "electronic_permittivity": 6.29, "refractive_index_at_589_nm": 2.69, "refractive_index_at_589_nm_by_polarisation": {"across c": 2.73, "along c": 2.61}, "birefringence_at_long_wavelengths": 0.008, "birefringence_at_589_nm": 0.115, "abbe_number": null, "onset_of_direct_absorption_at_1_per_μm_eV": 3.1, "onset_above_band_gap_eV": 0.42, "onset_of_direct_absorption_at_10_per_μm_eV": 3.3, "direct_absorption_at_589_nm_per_μm": 0, "efficiency_of_an_ideal_solar_cell_0.5_μm_thick_by_direct_absorption_percent": 3.6}, "structure": {"cell": {"a": 4.859, "c": 9.856}, "sites": [["Ca", "2a", 0, 0, 0], ["Ca", "4d", 0, 0.5, 0.25], ["Np", "2b", 0, 0, 0.5], ["N", "4c", 0, 0.5, 0], ["N", "4e", 0, 0, 0.3]], "relaxed_in": "r²SCAN", "starting_structure": "a calculated one, made by putting other elements into a structure from the Materials Project or the Crystallography Open Database and relaxing it with the learned potential PET-OMat"}, "ground_state": {"method": "r²SCAN", "program": "dft", "energy_above_hull_meV_per_atom": 0, "magnetic_order": "antiferromagnetic"}, "notes_on_the_results": {"notes": ["Every transition is moved up by 1.26 eV, which makes the least direct gap 2.72 eV, as in HSE06. The band gap in HSE06 is 2.68 eV, and without phonons nothing is absorbed between the two.", "The transition across r²SCAN's least direct gap is forbidden or nearly so: its Kane energy 2|p|²/m is under 0.01 eV. The first transition at that point whose mean Kane energy is 1 eV or more lies 1.43 eV higher.", "Direct absorption that is under 1 per μm, but can still matter in a thick piece, begins at the least direct gap of 2.72 eV.", "The polarisations' onsets lie close together: their spread, from where one reaches 1 per μm to where all do, is 0.07 eV.", "Up to 10 eV, the mean ε₂, smoothed by 0.1 eV, has peaks of 7.8 at 3.8 eV, 5.8 at 5.3 eV and 7.8 at 6.6 eV.", "The mean index rises by 0.1763 from 656 to 486 nm, for an Abbe number of 9.6, which doesn't count, since the crystal absorbs at or near those wavelengths.", "Sunlight (AM1.5G) offers 4.2 mA/cm² above the band gap of 2.68 eV, of which a film 500 nm thick on a mirror, with no reflection at its front, absorbs 1.6. With only the radiative loss of a perfect absorber with that gap, a film's efficiency would be 3.6%.", "The remaining notes are on the crystal's structure and ground state.", "The crystal's relaxation began in space group Fmm2 with 8 atoms in the primitive cell, and ended within 0.03 Å of the higher symmetry of space group I4/mmm."]}, "run_times": {"this_property": ["HSE06 single point with band energies, 2 runs (16 atoms, 45 k-points, bands at 7 k-points, spin-polarised): 2.9 to 4.7 min each on 16 vCPUs.", "PBEsol+U single point, 2 runs (16 atoms, 3×3×3 k-mesh, spin-polarised): 14 to 16 s each on 4 vCPUs (Intel Xeon).", "PBEsol+U search for the lowest filling of the orbitals (16 atoms, 3×3×3 k-mesh, spin-polarised, light settings): 16 s on 4 vCPUs (Intel Xeon).", "r²SCAN single point with independent-particle optics, 2 runs (16 atoms, 216 k-points, spin-polarised): 59 s (1 k-point for the optics, 76 empty bands) and 16 min (104 empty bands, k·p interpolation between the k-points) on 16 vCPUs (Intel Xeon).", "Together these used 6.5 vCPU-hours."]}}